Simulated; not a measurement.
{"material": "amorphous SiO₂/largely crystalline HfO₂ with an oxide layer of 50% Ra and 50% Th", "family": "dipole layers between amorphous silica and largely crystalline hafnia", "design": {"dopant": "Ra", "codopant": "Th", "share": 50}, "added_cations_1e14_per_cm2": {"Ra": 3.63, "Th": 3.63}, "method": "Learned potentials made this structure. NEP89 quenched the two films, and PET-MAD relaxed them, and then, with every mass set to 25 u, melted the middle of the stack at 5000 K, held it at 3200 K for 4.5 ps, cooled it to 1400 K in 9 ps and then to 100 K, and relaxed it. r²SCAN at 500 eV (PAW, Γ point, dipole correction) then relaxed it for up to 12 steps, towards 0.12 eV/Å. Atoms tagged 0 stayed where the potentials put them, and those tagged 2 moved as one body. The undoped stacks' and crystalline oxides' values were calculated beforehand in the DFT code, with the same PAW files. A threshold shift is the vacuum step of a blank, which is the same stack with a layer of HfO₂, less this stack's.", "check_against_measurements": "This method missed its check: for six elements, differences between mean shifts were 0.32 V off, where 0.25 was allowed and predicting no change gives 0.44. That supports a large change's direction, and not its size. The other quantities are unchecked. No measured shift was compared for Ra. No measured shift was compared for Th.", "limits": "There is no silicon channel, gate metal or fixed charge, and the layer was put at the interface by hand. The potentials have no explicit long-range electrostatics. PET-MAD's energies favour large dipoles more than r²SCAN's do, so it probably exaggerates differences between layers. The slab's free faces can set its gap. The melt's height is fixed by an assumed volume for each oxide, which the added thickness mostly repeats.", "note": "This is one small glass. Its step scatters from glass to glass by 0.6 to 1.2 V, depending on the layer, so only the mean of many is a prediction. A state's shares are as the DFT code divides it among the atoms, and another division would give other shares.", "zero_of_the_shifts": "The blank only adds HfO₂ to HfO₂, which should shift nothing, yet its vacuum step lies 0.26 ± 0.05 V from that of the stack with no layer, for an unknown cause. So the zero of these shifts is unsure by about that much, and those from the blank were mostly more negative than the measured ones.", "threshold_shift_of_all_cells_V": {"mean": -0.759, "standard_error": 0.076, "cells": 128, "mean_from_the_stack_with_no_layer": -0.494}, "r2SCAN": {"vacuum_step_hafnia_less_silica_eV": -1.572, "slab_gap_eV": 3.366, "highest_filled_state_shares": {"O": 0.94, "Si": 0.04, "Hf": 0.0, "Th": 0.0, "Ra": 0.02}, "lowest_empty_state_shares": {"O": 0.39, "Si": 0.0, "Hf": 0.61, "Th": 0.0, "Ra": 0.0}, "threshold_shift_V": -0.431, "largest_force_left_eV_per_angstrom": 0.11, "dopants": {"Ra": {"effective_coordination_number": 6.33, "oxygen_bond_angstrom": 2.896, "share_of_its_oxygens_on_Si": 0.6, "share_of_its_oxygens_on_Hf": 0.6}, "Th": {"effective_coordination_number": 5.58, "oxygen_bond_angstrom": 2.345, "share_of_its_oxygens_on_Si": 0.8, "share_of_its_oxygens_on_Hf": 0.25}}, "Si_O_Si_bridges": 37, "oxygens_on_one_Si": 22, "O_O_bonds": 0}, "structure_from_the_learned_potentials": {"cell_angstrom": [10.5, 10.5, 31.0], "elements": "O O Si O Si Si Si O O O O Si O O O O O O O Si O Si O Si O Si Si O O Si O Si O O O O O Si O O Si O Si Si O O Si O O O O Si Si O O O Si O Si O O O O O O O O Si O Si Si O Hf O O Hf O Hf O O Hf O Hf O O O O O Hf Hf O O Hf O O O O Hf O O Hf O O O O O O O Hf Hf O O O O Hf O Hf O Hf Hf O O Hf Hf Hf O O Hf O O Hf O Hf O O O O Hf O Hf O O O O O O Th O Ra O O Th O O O Th O Ra Th Ra Ra O O O", "tags": "01110001101101101001010101101101101111000100010111111011000110001001110122111111122221211221121121211211112212212122222112221121222221112211212111111111111111111111", "positions_angstrom": [[1.367, 3.552, 9.417], [3.311, 3.868, 11.089], [6.853, 4.898, 9.987], [9.648, 2.096, 15.697], [2.68, 0.043, 7.622], [1.785, 3.06, 7.92], [7.221, 2.867, 6.305], [8.451, 7.555, 14.091], [0.382, 8.598, 14.343], [1.906, 1.447, 7.854], [0.151, 10.131, 16.353], [4.226, 8.012, 14.55], [5.672, 4.278, 9.009], [9.947, 6.915, 16.172], [9.064, 9.158, 11.376], [3.459, 10.0, 8.968], [1.384, 0.764, 14.177], [0.466, 3.497, 6.995], [2.461, 7.602, 8.947], [3.613, 1.028, 17.259], [6.526, 1.433, 5.904], [2.848, 9.329, 12.277], [8.234, 2.994, 7.658], [7.737, 10.083, 10.907], [9.153, 5.465, 6.928], [7.212, 4.643, 14.98], [8.668, 1.511, 14.579], [6.089, 9.77, 7.138], [7.94, 1.16, 11.097], [9.944, 7.278, 14.605], [8.081, 5.749, 9.246], [0.147, 8.795, 11.215], [1.486, 2.13, 11.804], [5.876, 3.805, 6.518], [3.79, 2.652, 17.204], [1.282, 9.637, 12.02], [6.056, 5.841, 11.082], [1.739, 3.539, 10.977], [10.291, 7.312, 8.241], [7.688, 7.738, 7.716], [4.943, 3.433, 7.829], [3.436, 0.352, 12.523], [8.811, 6.591, 8.049], [9.366, 3.856, 6.775], [3.839, 0.305, 6.474], [3.676, 8.526, 11.128], [5.399, 0.698, 6.87], [5.52, 9.038, 14.383], [0.708, 4.611, 11.638], [0.187, 6.048, 13.829], [7.286, 0.928, 15.275], [1.058, 5.968, 12.455], [7.438, 2.488, 11.903], [5.242, 8.067, 8.928], [7.584, 3.726, 10.868], [6.901, 5.605, 16.312], [3.756, 8.474, 9.499], [8.5, 3.417, 5.386], [6.584, 8.789, 8.306], [3.814, 7.752, 16.057], [0.497, 7.239, 11.546], [1.533, 9.385, 7.325], [3.312, 3.668, 7.618], [7.314, 9.8, 9.354], [6.583, 9.534, 11.886], [0.505, 9.265, 9.718], [5.182, 1.82, 8.061], [0.206, 10.194, 14.764], [8.304, 2.49, 13.299], [2.313, 1.479, 13.033], [1.046, 8.33, 8.504], [2.59, 5.79, 12.902], [8.416, 9.755, 24.08], [4.918, 0.69, 25.607], [9.941, 4.044, 19.99], [1.609, 0.043, 19.814], [1.46, 9.28, 21.813], [4.58, 5.547, 20.232], [8.507, 9.594, 21.96], [5.186, 7.231, 21.118], [9.915, 2.763, 21.539], [10.163, 5.623, 23.798], [1.411, 4.504, 24.084], [3.166, 0.367, 23.795], [3.164, 5.614, 23.789], [3.075, 1.239, 20.515], [10.166, 0.372, 23.787], [4.897, 9.614, 21.938], [1.249, 5.056, 19.905], [6.666, 7.09, 25.18], [1.414, 0.689, 25.608], [2.712, 6.546, 20.496], [5.013, 0.465, 20.109], [1.411, 3.131, 25.558], [8.375, 4.29, 22.006], [1.4, 3.944, 21.825], [4.91, 3.132, 25.562], [8.504, 5.541, 20.297], [3.163, 3.088, 23.602], [2.986, 8.576, 13.672], [6.641, 3.007, 21.371], [8.413, 5.943, 25.614], [3.815, 0.51, 15.724], [8.813, 4.537, 15.231], [3.321, 9.277, 19.779], [2.166, 0.592, 17.94], [10.164, 8.346, 23.601], [6.664, 8.344, 23.597], [6.748, 8.606, 21.483], [10.165, 7.093, 25.186], [4.915, 5.941, 25.603], [8.18, 7.209, 21.301], [10.166, 3.096, 23.6], [6.032, 2.182, 19.493], [3.166, 7.088, 25.177], [3.165, 8.34, 23.593], [10.166, 1.839, 25.182], [6.666, 0.371, 23.79], [6.666, 1.837, 25.185], [3.295, 2.905, 21.543], [8.223, 1.833, 21.17], [8.416, 0.689, 25.608], [1.415, 9.754, 24.079], [3.165, 1.837, 25.186], [10.052, 8.382, 21.345], [4.798, 4.324, 21.927], [8.414, 8.384, 25.553], [3.334, 8.249, 21.447], [4.914, 8.382, 25.551], [8.417, 3.131, 25.555], [4.914, 4.499, 24.083], [6.666, 5.619, 23.792], [8.415, 4.506, 24.085], [0.379, 1.448, 20.426], [4.861, 6.725, 13.76], [8.095, 3.609, 17.837], [1.417, 8.383, 25.552], [4.916, 9.753, 24.079], [5.087, 1.788, 21.781], [9.089, 5.236, 17.128], [1.417, 5.942, 25.609], [4.812, 0.317, 18.08], [6.66, 3.092, 23.604], [6.585, 4.719, 20.096], [6.099, 3.425, 15.257], [9.378, 0.175, 13.953], [4.538, 4.576, 12.716], [5.877, 2.442, 12.418], [1.539, 8.103, 17.303], [4.846, 5.721, 18.302], [0.029, 9.238, 19.59], [5.837, 3.763, 17.676], [0.012, 6.507, 20.635], [6.554, 9.637, 19.814], [8.341, 6.426, 18.532], [5.35, 0.989, 14.252], [0.628, 5.081, 17.933], [1.327, 3.435, 15.694], [6.78, 7.47, 12.757], [6.1, 7.999, 17.377], [8.86, 1.036, 18.156], [3.286, 2.593, 13.743], [6.849, 5.186, 13.503], [3.124, 4.064, 19.867]]}, "structure_after_r2SCAN": {"cell_angstrom": [10.5, 10.5, 31.0], "elements": "O O Si O Si Si Si O O O O Si O O O O O O O Si O Si O Si O Si Si O O Si O Si O O O O O Si O O Si O Si Si O O Si O O O O Si Si O O O Si O Si O O O O O O O O Si O Si Si O Hf O O Hf O Hf O O Hf O Hf O O O O O Hf Hf O O Hf O O O O Hf O O Hf O O O O O O O Hf Hf O O O O Hf O Hf O Hf Hf O O Hf Hf Hf O O Hf O O Hf O Hf O O O O Hf O Hf O O O O O O Th O Ra O O Th O O O Th O Ra Th Ra Ra O O O", "tags": "01110001101101101001010101101101101111000100010111111011000110001001110122111111122221211221121121211211112212212122222112221121222221112211212111111111111111111111", "positions_angstrom": [[1.367, 3.552, 9.417], [3.337, 3.955, 11.067], [6.839, 4.935, 9.978], [9.674, 2.281, 15.646], [2.68, 0.043, 7.622], [1.785, 3.06, 7.92], [7.221, 2.867, 6.305], [8.582, 7.699, 13.949], [0.471, 8.771, 14.351], [1.906, 1.447, 7.854], [0.094, 10.298, 16.362], [4.272, 8.072, 14.547], [5.672, 4.278, 9.009], [9.948, 7.148, 16.154], [9.059, 9.21, 11.357], [3.459, 10.0, 8.968], [1.418, 0.906, 14.191], [0.466, 3.497, 6.995], [2.461, 7.602, 8.947], [3.589, 1.366, 17.199], [6.526, 1.433, 5.904], [2.864, 9.412, 12.266], [8.234, 2.994, 7.658], [7.744, 10.152, 10.896], [9.153, 5.465, 6.928], [7.27, 4.862, 14.971], [8.707, 1.66, 14.551], [6.089, 9.77, 7.138], [7.993, 1.232, 11.032], [10.034, 7.451, 14.582], [8.081, 5.749, 9.246], [0.152, 8.856, 11.226], [1.505, 2.222, 11.813], [5.876, 3.805, 6.518], [3.783, 2.98, 17.083], [1.299, 9.708, 11.998], [6.045, 5.898, 11.043], [1.767, 3.618, 10.972], [10.291, 7.312, 8.241], [7.688, 7.738, 7.716], [4.943, 3.433, 7.829], [3.442, 0.444, 12.497], [8.811, 6.591, 8.049], [9.366, 3.856, 6.775], [3.839, 0.305, 6.474], [3.684, 8.579, 11.124], [5.399, 0.698, 6.87], [5.567, 9.106, 14.415], [0.74, 4.704, 11.632], [0.311, 6.182, 13.878], [7.314, 1.097, 15.241], [1.11, 6.053, 12.461], [7.482, 2.539, 11.869], [5.242, 8.067, 8.928], [7.594, 3.785, 10.849], [6.928, 5.89, 16.247], [3.756, 8.474, 9.499], [8.5, 3.417, 5.386], [6.584, 8.789, 8.306], [3.845, 7.8, 16.04], [0.503, 7.304, 11.56], [1.533, 9.385, 7.325], [3.312, 3.668, 7.618], [7.314, 9.8, 9.354], [6.587, 9.686, 11.912], [0.505, 9.265, 9.718], [5.182, 1.82, 8.061], [0.228, 10.357, 14.782], [8.363, 2.604, 13.24], [2.347, 1.59, 13.042], [1.046, 8.33, 8.504], [2.65, 5.869, 12.866], [8.357, 10.131, 24.092], [4.859, 1.066, 25.619], [9.886, 4.454, 20.01], [1.566, 0.463, 19.751], [1.399, 9.667, 21.848], [4.55, 5.935, 20.231], [8.445, 9.98, 21.997], [5.128, 7.636, 21.111], [9.867, 3.151, 21.519], [10.104, 5.999, 23.811], [1.352, 4.88, 24.096], [3.107, 0.743, 23.808], [3.105, 5.99, 23.801], [3.014, 1.623, 20.529], [10.107, 0.748, 23.8], [4.829, 10.012, 21.951], [1.205, 5.456, 19.933], [6.606, 7.466, 25.193], [1.354, 1.065, 25.62], [2.671, 6.948, 20.476], [4.96, 0.86, 20.103], [1.352, 3.507, 25.57], [8.323, 4.684, 22.031], [1.352, 4.334, 21.858], [4.851, 3.508, 25.574], [8.454, 5.938, 20.314], [3.104, 3.464, 23.614], [3.056, 8.674, 13.659], [6.593, 3.392, 21.373], [8.354, 6.318, 25.626], [3.841, 0.714, 15.722], [8.86, 4.738, 15.266], [3.237, 9.673, 19.779], [2.124, 0.998, 17.885], [10.105, 8.721, 23.613], [6.605, 8.72, 23.61], [6.682, 9.009, 21.488], [10.106, 7.469, 25.198], [4.856, 6.317, 25.615], [8.113, 7.639, 21.244], [10.107, 3.472, 23.612], [5.954, 2.59, 19.503], [3.106, 7.463, 25.189], [3.106, 8.716, 23.605], [10.107, 2.215, 25.194], [6.607, 0.747, 23.802], [6.607, 2.213, 25.198], [3.243, 3.295, 21.547], [8.173, 2.227, 21.19], [8.357, 1.065, 25.62], [1.356, 10.13, 24.092], [3.106, 2.213, 25.198], [10.003, 8.793, 21.338], [4.741, 4.722, 21.952], [8.355, 8.76, 25.566], [3.268, 8.648, 21.434], [4.855, 8.758, 25.563], [8.358, 3.507, 25.568], [4.855, 4.875, 24.095], [6.607, 5.994, 23.804], [8.356, 4.882, 24.098], [0.345, 1.88, 20.379], [4.901, 6.804, 13.722], [8.055, 3.912, 17.846], [1.358, 8.759, 25.564], [4.857, 10.129, 24.092], [5.033, 2.182, 21.792], [9.086, 5.534, 17.147], [1.358, 6.318, 25.622], [4.753, 0.695, 18.099], [6.601, 3.468, 23.617], [6.546, 5.102, 20.134], [6.133, 3.676, 15.246], [9.416, 0.317, 13.931], [4.591, 4.64, 12.706], [5.929, 2.466, 12.396], [1.574, 8.34, 17.319], [4.874, 6.068, 18.319], [-0.034, 9.658, 19.603], [5.82, 4.098, 17.643], [-0.04, 6.912, 20.673], [6.506, 10.035, 19.824], [8.282, 6.734, 18.516], [5.379, 1.023, 14.203], [0.624, 5.459, 17.984], [1.308, 3.722, 15.599], [6.83, 7.564, 12.743], [6.135, 8.3, 17.374], [8.83, 1.293, 18.099], [3.339, 2.71, 13.704], [6.96, 5.345, 13.459], [3.086, 4.452, 19.883]]}, "run_times": ["melt and quench of 2 cells with the learned potential PET-MAD, 64 runs (164 atoms): 2,146 to 8,077 s each on 4 vCPUs (AMD EPYC, Intel Xeon).", "r²SCAN relaxation, 128 runs (164 atoms): 296 to 2,464 s each on 16 vCPUs (AMD EPYC, Intel Xeon).", "HSE06 single point, 4 runs (164 atoms): 992 to 1,272 s each on 16 vCPUs (Intel Xeon)."]}